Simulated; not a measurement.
{"defect": "a dangling bond on Si, backed by two Si and one O", "passivant": "Al in place of the Si", "place": "0.5 Å into the Si from interface 4, the lower (001) face of Si under SiO₂", "stack": "HfO₂/SiO₂ on Si(001)", "series": ["one dangling bond's passivants (at H114, a dangling bond on Si, backed by two Si and one O) in a stack of HfO₂/SiO₂ on Si(001), by the passivant", "Al in place of the Si on the dangling bonds in a stack of HfO₂/SiO₂ on Si(001)", "Al in place of the X (X is the site's own atom), at the dangling bond that H114 leaves in a stack of HfO₂/SiO₂ on Si(001), and in stacks of the same bonding, by the channel's share of Ge"], "model": "The clean cell has 289 atoms and is 10.9 × 10.9 Å in the plane. It repeats 16 Å of Si, 6 Å of amorphous SiO₂, 10 Å of amorphous HfO₂ and 6 Å of amorphous SiO₂, with no vacuum. The cell is a periodic stack of 16 Å of Si(001), at its own r²SCAN lattice in the plane, and 10 Å of amorphous HfO₂, of about 9.5 g/cm³, with 6 Å of amorphous SiO₂ between them on each side. The channel's two faces have 24 Si–O and 4 Si–H bonds, and 2 Si–Si between their own atoms. The film has just enough oxygen to close every shell. The learned potentials NEP89 and PET-MAD melted the film and cooled it over about 160 ps, with restraints that kept the faces' chosen bonds, the layers and a small dipole, and kept it from crystallising. It was chosen from several such quenches for a clean gap and a weak field in the channel, in r²SCAN. r²SCAN made and undid 24 defects in it, to let it settle, and relaxed its atoms and its period. A real interface has many local structures, and this is only one model.", "method": "Plane-wave PAW DFT in our DFT code, with waves that fade out about a cutoff of 510 eV and end at 561, the one k-point (¼, ¼, ¼) and 0.01 eV of Gaussian smearing. The meta-GGA r²SCAN and the screened hybrid HSE06 each relaxed all the atoms, at a fixed lattice. The learned potential PET-MAD, which knows no charge, relaxed 10 starts of the bare defect and 14 with the passivant, and proposed their forms. Rough neutral single points, and then the relaxed states' orbitals, suggested which charges could be stable with the Fermi level between about -1.6 and 2.7 eV on HSE06's scale below. No charge past ±4 was tried, nor past ±2 in a cell that differs from the clean one only by an O atom or an added H. r²SCAN relaxed the likeliest forms, and any that were built by rule, with the charge +1, 0 or −1 when bare and +2, +1, 0, −1 or −2 with the passivant. HSE06 relaxed the lowest of them, and further starts. Each charge's lowest state was then solved again with a free spin and a search for lower electronic states. A charge counts only if it stays at the defect, and its periodic images are removed by this study's own solution of Komsa and Pasquarello's model for layered dielectrics. The single points are only of the charges that HSE06 holds. So small a cell can't show a shallow level. A layer's band edges are calculated apart, in the same functional on a k-mesh, and lined up by the potential at its inner atoms. They are the bulk material's, and lack a thin layer's confinement, though a monolayer's are those of the lone sheet. A crystal's have r²SCAN's shift from spin–orbit coupling, which nothing else has, and a glass's lie in the tails of its bands. No energy has vibrations or temperature.", "known_errors": "Against 10 measured activation energies of H₂'s reaction with dangling bonds and of the H's loss, with zero-point terms, HSE06 was 0.35 eV off on average (16% of their size). That missed our marks, but beat predicting no change between like cases. The others' mean misses were: HISS 0.36 eV (17%), r²SCAN 0.39 eV (18%). At the Si and Ge of a channel, its barriers counted from H₂ in the gas were on average 0.33 eV too low (21%), and its energies to free an H atom 0.48 eV too high (18%). Some of the measured barriers count from H₂ dissolved in the oxide, which could move that first error by 0.1 eV (6%) either way. Those are all in Si, SiGe, SiC or SiO₂, and no other material's, passivant's or step's energy was checked. r²SCAN's anharmonic X–H stretches were on average 2.6% from 12 measured ones, some of them on free surfaces. That failed our check, as it did no better between like cases than predicting no change. Against 10 measured levels of dangling bonds at Si and SiC under SiO₂, HSE06 was 0.58 eV off on average (28% of the gap). That failed our check, as it did no better between like cases than predicting no change. On Si its +1/0 levels were on average 0.31 eV too low (28%), and its 0/−1 levels 0.13 eV too high (12%). On SiC those of a C adatom over a second-layer C, which may not be the measured centre, were 2.01 eV too high (62%). Against 46 measured levels of main-group defects in bulk crystals, placed in the middle of such stacks' channels, HSE06 gave a value for 43, and was 0.13 eV off on average (7% of the gap). That missed our marks, but beat predicting no change between like cases. Against 24 measured levels of transition metals placed likewise, HSE06 was 0.18 eV off on average (13% of the gap). That passed our check. Against 9 measured levels in insulators, which are less surely assigned, HSE06 gave a value for 7, and was 0.54 eV off on average (8% of the insulator's calculated gap), mostly too low. That missed our marks, but beat predicting no change between like cases. Against 36 measured valence offsets at insulators, HSE06 was 0.73 eV off on average (36% of their size), mostly too low. That missed our marks, but beat predicting no change between like cases. HSE06's isotropic hyperfine couplings were a median of 22% from 9 measured ones. That missed our marks, but beat predicting no change between like cases. This stack's HSE06 barrier for holes from Si into amorphous SiO₂, as a mean over its interfaces, is 0.61 eV (14%) under the median of 4 laboratories' measurements. This stack's HSE06 barrier for holes from amorphous HfO₂ into amorphous SiO₂, as a mean over its interfaces, is 0.54 eV (53%) under the median of 2 laboratories' measurements. This stack's HSE06 barrier for electrons from the valence edge of Si into amorphous SiO₂, as a mean over its interfaces, is 0.63 eV (15%) under the median of 2 laboratories' measurements. A 4×4 k-mesh moved r²SCAN's formation energies of seven defects by up to 0.03 eV (about 1%) in a stack on Si that is 12 Å wide, and a Si vacancy's by 0.18 eV (about 5%) in one of 11 Å. The search for forms had one round unless the method says two, and it can miss a lower one, above all in a glass. After one round, a harder search put some charge over 0.1 eV lower in r²SCAN in 18 of 70 random defects, by 0.55 eV on average (19% of those formation energies) and up to 1.3. After two, a third round did so in 8 of 50 others, by 0.47 eV on average (23% of those formation energies) and up to 1.0. A state with fewer than two unpaired electrons had our DFT code's light search for lower electronic states, and its standard one lowered none of 180 such states. In 139 defects, VASP's r²SCAN levels on the same structures differed by 0.02 eV on average (0.8% of the first layer's HSE06 gap). In 73 cases drawn at random, a wider search from another seed found a passivated form over 0.1 eV lower in r²SCAN for 21, by up to 3.44 eV (74% of its binding energy). In 69 cases, VASP's r²SCAN binding energy on the same structures differed by 0.03 eV on average (0.5%).", "notes": ["With the passivant: At a level outside the gap of Si, one of the two charges would in time give its carrier to those bands. It stays at the defect here, since this thin cell's gap is wider or its own atoms hold it."], "conventions": "Edges, levels and orbitals count from each functional's own valence edge of Si, where that layer comes nearest to the bare defect. A built-in field makes that edge vary with depth, which moves any energy that changes the charge. A binding energy is what it takes to remove the passivant, and a reaction energy is negative where passivation gives energy off. A solid element has its r²SCAN structure, a dense k-mesh, and no spin unless it's Cr, Mn, Fe, Co or Ni. A hybrid's energy for a metal is a doubtful zero, as the program often warned there of an unstable state, and its search lowered Co and Ni by 0.1 to 0.3 eV an atom. An energy at an edge or at mid-gap has the Fermi level there in Si, and each defect in its lowest held charge. Atoms keep their numbers in the clean stack, added ones follow those, and z runs across the layers. Each near atom is at its periodic image nearest the defect, so a bond may cross the cell's edge. An IAO charge is an atom's charge in our DFT code's intrinsic atomic orbitals.", "band_edges_eV": {"HSE06": {"Si": {"valence": 0.0, "conduction": 1.13}, "amorphous HfO₂": {"valence": -3.22, "conduction": 2.34}, "amorphous SiO₂": {"valence": -3.77, "conduction": 3.7}}, "HISS": {"Si": {"valence": 0.0, "conduction": 1.41}, "amorphous HfO₂": {"valence": -3.63, "conduction": 2.73}, "amorphous SiO₂": {"valence": -4.29, "conduction": 4.25}}, "TASK": {"Si": {"valence": 0.0, "conduction": 1.0}, "amorphous HfO₂": {"valence": -2.97, "conduction": 2.35}, "amorphous SiO₂": {"valence": -3.56, "conduction": 4.93}}, "r²SCAN": {"Si": {"valence": 0.0, "conduction": 0.76}, "amorphous HfO₂": {"valence": -2.72, "conduction": 1.73}, "amorphous SiO₂": {"valence": -3.18, "conduction": 3.18}}, "G₀W₀ from HSE06, in the bulk crystal, on HSE06's scale, with no like correction to the defect's levels": {"known_error": "G₀W₀'s edges aren't shown to be better than the hybrids'. It has no vertex terms or vibrations, its gap of Si is 1.41 eV, or 26% over the 1.12 measured at room temperature, and a start from r²SCAN made seven crystals' gaps 6 to 15% narrower.", "Si": {"valence": -0.55, "conduction": 0.86}}}, "reaction_energy_at_mid-gap_eV": {"exchanging atoms with fcc Al and Si": {"HSE06": -0.7, "HISS": -0.76, "r²SCAN": -0.65}}, "effect on the gap of Si": {"bare, it has a deep level in the gap; with the passivant, it is neutral across the gap": ["HSE06", "HISS", "TASK"], "bare, it is neutral across the gap; with the passivant, it is neutral across the gap": ["r²SCAN"]}, "lowest_held_charges_as_the_Fermi_level_rises_through_that_gap": {"bare": {"HSE06": ["+1", "0", "−1"], "HISS": ["+1", "0"], "TASK": ["0", "−1"], "r²SCAN": ["0"]}, "passivated": {"HSE06": ["0"], "HISS": ["0"], "TASK": ["0"], "r²SCAN": ["0"]}}, "charge_transition_levels_eV": {"bare": {"+1/0": {"HSE06": 0.24, "HISS": 0.35, "TASK": -0.19, "r²SCAN": -0.03}, "0/−1": {"HSE06": 1.09, "HISS": 1.45, "TASK": 0.81, "r²SCAN": 0.84}}, "passivated": {"0/−1": {"HSE06": 1.61, "HISS": 1.89, "TASK": 1.25, "r²SCAN": 1.23}}}, "agreement_of_the_functionals": {"all_give_the_reaction_with_the_elements_one_sign": true}, "bare_at_mid-gap_in_HSE06": [{"charge": "0", "net_spin_moment_mu_B": 1, "atoms": [{"atom": "Si4", "bonds_angstrom": {"O110": 1.639, "Si10": 2.335, "Si15": 2.344}, "bond_angles_degrees": [103.5, 103.7, 115.3], "iao_charge": 0.53, "iao_charge_in_the_clean_stack": 0.7}], "largest_move_of_a_host_atom_angstrom": {"within 5 Å": 0.03, "beyond": 0.01}, "hirshfeld_spins": {"Si4": 0.59}, "hyperfine_couplings_MHz": [{"atom": "Si4", "isotope": "Si-29", "isotropic": -445.8, "principal_values": [-576.1, -382.0, -379.4]}, {"atom": "Si15", "isotope": "Si-29", "isotropic": -39.5, "principal_values": [-52.4, -34.1, -32.2]}, {"atom": "Si10", "isotope": "Si-29", "isotropic": -35.4, "principal_values": [-52.0, -27.9, -26.2]}, {"atom": "O110", "isotope": "O-17", "isotropic": -28.4, "principal_values": [-45.4, -20.3, -19.6]}], "localised_orbitals": [{"eV": -0.21, "spin": "up", "filling": 1.0, "share_on_the_near_atoms": 0.72, "largest_shares": {"Si4": 0.39, "Si10": 0.07, "Si15": 0.07}}, {"eV": 1.5, "spin": "down", "filling": 0.0, "share_on_the_near_atoms": 0.47, "largest_shares": {"Si4": 0.22, "Si10": 0.05, "Si15": 0.05}}], "included_correction_for_periodic_images_eV": 0.0}], "passivated_in_HSE06": [{"charge": "0", "net_spin_moment_mu_B": 0, "atoms": [{"atom": "Al290", "bonds_angstrom": {"O110": 1.689, "Si10": 2.358, "Si15": 2.374}, "bond_angles_degrees": [110.7, 110.9, 124.0], "iao_charge": 0.74}], "new_bonds_angstrom": {"Si10–Al290": 2.36, "Si15–Al290": 2.37, "O110–Al290": 1.69}, "largest_move_of_a_host_atom_angstrom": {"within 5 Å": 0.15, "beyond": 0.05}, "included_correction_for_periodic_images_eV": 0.0, "near_atoms_angstrom": {"Al290": [0.0, 0.0, 0.0], "O110": [-1.03, -1.08, -0.79], "Si10": [-1.23, 1.77, 0.96], "Si15": [1.75, -1.16, 1.11], "Si3": [-2.01, -2.29, -0.34], "Si19": [-2.46, 0.24, 2.31], "Si20": [0.37, -2.51, 2.45], "Si18": [0.28, 3.0, 2.32], "Si23": [3.08, 0.27, 2.4], "Si28": [-1.06, -1.1, 3.69], "Si11": [-3.74, -1.17, 0.86], "Si7": [3.26, -2.36, -0.18], "Si12": [-0.96, -3.83, 1.03], "Si1": [-2.44, 3.39, -0.25], "O113": [-2.26, -3.11, -1.73], "Si29": [1.65, 1.62, 3.7], "O155": [-1.66, -1.34, -3.8]}}, {"charge": "−1", "net_spin_moment_mu_B": 1, "atoms": [{"atom": "Al290", "bonds_angstrom": {"O110": 1.733, "Si10": 2.44, "Si15": 2.455}, "bond_angles_degrees": [99.3, 100.7, 106.9], "iao_charge": 0.35}], "new_bonds_angstrom": {"Si10–Al290": 2.44, "Si15–Al290": 2.46, "O110–Al290": 1.73}, "largest_move_of_a_host_atom_angstrom": {"within 5 Å": 0.13, "beyond": 0.05}, "hirshfeld_spins": {"Al290": 0.54}, "hyperfine_couplings_MHz": [{"atom": "Al290", "isotope": "Al-27", "isotropic": 654.7, "principal_values": [614.3, 617.1, 732.7]}, {"atom": "Si15", "isotope": "Si-29", "isotropic": -69.7, "principal_values": [-77.7, -67.3, -64.0]}, {"atom": "Si10", "isotope": "Si-29", "isotropic": -64.1, "principal_values": [-74.8, -60.0, -57.6]}, {"atom": "Si20", "isotope": "Si-29", "isotropic": -31.4, "principal_values": [-36.5, -29.6, -28.2]}], "localised_orbitals": [{"eV": 1.22, "spin": "up", "filling": 1.0, "share_on_the_near_atoms": 0.81, "largest_shares": {"Al290": 0.47, "Si10": 0.08}}], "included_correction_for_periodic_images_eV": -0.05}], "charges_tried_and_not_held_with_the_passivant": {"HSE06": {"−2": "an electron lay in the stack's own empty states, wholly or in part"}, "r²SCAN": {"+2": "a hole lay in the stack's own filled states, wholly or in part", "+1": "a hole lay in the stack's own filled states, wholly or in part", "−2": "an electron lay in the stack's own empty states, wholly or in part"}}, "run_times": ["r²SCAN relaxation in our DFT code, 8 runs (288 to 289 atoms): 156 to 419 s each on 16 vCPUs (AMD EPYC).", "search of the defect's forms with the learned potential PET-MAD, 2 runs (288 atoms): 217 to 224 s each on 16 vCPUs (AMD EPYC).", "r²SCAN single point with a search for lower states in our DFT code, 4 runs (288 to 289 atoms): 178 to 236 s each on 32 vCPUs (AMD EPYC).", "r²SCAN rough single points on the proposed forms in our DFT code, 3 runs (288 atoms): 51 to 175 s each on 16 vCPUs (AMD EPYC).", "HSE06 relaxation in our DFT code (289 atoms): 481 s on 32 vCPUs (AMD EPYC).", "HSE06 single point with a search for lower states in our DFT code, 4 runs (288 to 289 atoms): 65 to 87 s each on one H100.", "HSE06 relaxation in our DFT code, 2 runs (288 atoms): 23 s each on one H200.", "HSE06 relaxation in our DFT code, 4 runs (288 atoms): 23 to 92 s each on one H100.", "HSE06 single point with a search for lower states in our DFT code, 2 runs (288 atoms): 70 s each on one H200.", "HISS single point with a search for lower states in our DFT code, 4 runs (288 to 289 atoms): 90 to 111 s each on one H200.", "TASK single point with a search for lower states in our DFT code, 4 runs (288 to 289 atoms): 183 to 395 s each on 32 vCPUs (AMD EPYC).", "r²SCAN relaxation in our DFT code, 9 runs (288 atoms): 15 to 39 s each on one H100.", "r²SCAN single point with a search for lower states in our DFT code, 2 runs (288 atoms): 20 to 24 s each on one H100.", "HISS single point with a search for lower states in our DFT code, 2 runs (288 atoms): 86 to 96 s each on one H100.", "TASK single point with a search for lower states in our DFT code, 2 runs (288 atoms): 22 to 38 s each on one H100."]}